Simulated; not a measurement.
{"formula": "Cs3Tb2DyS6", "space_group": "C2/m", "property": "point defect", "of": {"defect": "Zr on Tb's site"}, "method": {"name": "HSE06 supercell at one k-point, with the atoms held where r²SCAN+rVV10 left them after a search in PBEsol, and corrected for its size", "program": "VASP 6.6.1, with our DFT code for the band gap and the permittivities, and pydefect 0.10.1 for the correction"}, "notes": ["Charges from +1 to −3 were calculated, in a supercell of 48 atoms whose images lie 11.7 Å apart. There, at one mean-value k-point, away from Γ, VASP relaxed 18 defect structures with PBEsol, and then, with r²SCAN+rVV10, the best at each charge that the defect held. A relaxation stops, often at its first step in the second functional, once it is predicted to gain under 4 meV more in the first or 8 meV in the second, and that gain is counted. One that runs out of steps may have up to 50 meV left. The size correction (after Kumagai and Oba) uses a static permittivity of 8.8 to 13.4 by axis.", "Only the nearest neighbours are listed, so longer bonds may be left out.", "The remaining notes are on the crystal's structure and ground state.", "Tb and Dy are calculated as trivalent, with their 4f electrons held in the core, so those moments and levels are left out. Their PAW files are pslibrary's, regenerated with an added f projector that was set by agreement with VASP.", "The gap in r²SCAN+rVV10 is usually too narrow, but the 4f levels that are left out, above all Pr's and Tb's, can really lie inside a wide gap, and make the real one narrower still."], "caution": "Some of these results are doubtful; see the notes after them.", "structure": {"cell": {"a": 7.043, "b": 12.2, "c": 8.36, "beta": 106.31}, "sites": [["Cs", "2a", 0, 0, 0], ["Cs", "4g", 0, 0.3331, 0], ["Tb", "4h", 0, 0.1666, 0.5], ["Dy", "2d", 0, 0.5, 0.5], ["S", "4i", 0.2291, 0, 0.6835], ["S", "8j", 0.2271, 0.334, 0.6833]], "relaxed_in": "r²SCAN+rVV10", "starting_structure": "a calculated one from the Alexandria database"}, "values": {"host_band_gap_eV": 2.99, "stable_charges": [1, 0], "further_charges_may_be_stable": true, "transition_levels": [{"charges": "+1/0", "above_valence_band_eV": 2.69, "below_conduction_band_eV": 0.3}]}, "ground_state": {"method": "r²SCAN+rVV10", "program": "our DFT code", "energy_above_hull_meV_per_atom": 3, "magnetic_order_without_4f_moments": "none"}, "notes_on_the_results": {"notes": ["VASP then ran HSE06 on four of the defect's structures and on the perfect cell, with the atoms held. Those are the states that were stable in r²SCAN or might become so, with any other spin that lay lowest in PBEsol but that neither of the two could hold, and the hybrid hasn't tested any other charge. The valence-band top is the perfect cell's highest level, moved by r²SCAN's step from its k-point to the true top, and the gap of 3.0 eV is HSE06's by our DFT code. The 4f electrons of Tb and Dy are held in the core, so any band edge, level or trapping that they would bring is left out.", "As the Fermi level rises through the gap, the defect's charge goes from +1 to 0. (+1/0) lies 2.69 eV above the valence-band top and 0.30 eV below the conduction-band bottom. No negative state was found to be stable in the gap (but no starting structure put a second electron into the first one's distortion).", "Counting from the valence-band top, the study from r²SCAN+rVV10's energies, in the same gap, has (+1/0) at 2.50 eV. That study's energy at a charge of 0 isn't plain r²SCAN's, whose self-interaction tends to spread a carrier. The trapped electron's energy is taken from its orbital, as calculated in the same structure without that carrier.", "At a charge of +1, it has 6 S at 2.62 Å, where Tb had 6 S at 2.77 Å. At a charge of 0, with one unpaired electron and 77% of the atoms' spin on one Zr, it has 6 S at 2.66 to 2.69 Å, where Tb had 6 S at 2.77 Å.", "With self-interaction taken out, the study in r²SCAN traps an electron 0.49 eV from the conduction-band bottom, at a charge of 0. Methods can differ by half an eV or more on such a carrier, even on one structure.", "Where Zr has a partly filled d or f shell, its levels are less sure, since its structures and spins come from semilocal functionals, and a hybrid too can misplace such a shell. At a charge of −1 the extra electrons spread widely from each of the search's usual starting structures that settled in PBEsol, whose conduction band lies too low. So three distorted starting structures were relaxed again at a k-point where that band lies 0.34 eV higher. None gave a settled structure with those electrons localised in the gap. A DX centre isn't ruled out.", "HSE06 often makes so wide a gap too narrow, by a few tenths of an eV or, in the widest, by over 2 eV, so levels may lie further from one edge or both than is given, and one just inside the true gap may be missed."], "on_the_method": {"known_error": "Twenty donors' levels were 0.13 eV from measured ones on average, but the eight deeper than 0.1 eV were 0.3 off and the worst 1.2."}}, "run_times": {"this_property": ["Our DFT code, r²SCAN single point, 2 runs (12 atoms): 14 s (30 k-points) and 31 s (108 k-points) on 4 vCPUs (Intel Xeon).", "Our DFT code, r²SCAN single point with band energies, 2 runs (12 atoms, 30 k-points): 10 s (bands at 51 k-points) and 17 s (bands at 77 k-points) on 16 vCPUs (Intel Xeon).", "Our DFT code, r²SCAN single point with band energies, 2 runs (12 atoms): 23 s (4×4×4 k-mesh, bands at 4 k-points) and 28 s (30 k-points, bands at 36 k-points) on 4 vCPUs (Intel Xeon).", "Our DFT code, HSE06 single point with band energies (12 atoms, 30 k-points, bands at 3 k-points): 3.1 min on 16 vCPUs (Intel Xeon).", "Our DFT code, r²SCAN DFPT Γ-point phonons, permittivity and Born charges with their ground state (12 atoms, 48 k-points, 4×4×4 k-mesh for the field's response in a reduced basis, 288-point k-mesh for the sum of the electric susceptibility): 9.8 min on 16 vCPUs (Intel Xeon).", "pydefect, finite-size charge corrections, 29 runs: 1 to 2 s each on 4 vCPUs (AMD EPYC), summing to 36 s.", "Its runs, timed or not, include those on the perfect crystal, and the semilocal search for the defect's structures."]}}